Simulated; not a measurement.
{"material": "amorphous Y₅₆Zr₄₄ oxide", "family": "amorphous high-κ oxides", "design": {"base": "Zr", "second": "Y", "second_percent": 56, "third": null, "third_percent": 0, "fourth": null, "fourth_percent": 0, "nitrogen": 0}, "nominal_atomic_percent": {"O": 63.24, "Y": 20.59, "Zr": 16.18}, "method": "The learned potential PET-MAD-S 1.6 cooled 6 melts of about 99 atoms (starting temperature 4100 to 4500 K) at 95 to 880 K/ps, with its pressure corrected to DFT's, to 45% of their starting temperature, and then to 300 K in a few ps. r²SCAN+rVV10 then relaxed each glass's atoms and volume at 0 K. Springs kept the hot anions from pairing. So fast a quench leaves more disorder than a real glass has, and the composition may really crystallise or unmix. VASP then calculated the cells in r²SCAN+rVV10 at one k-point, without spin. A cell counts as relaxed if no force is over 0.15 eV/Å. A learned potential proposes how the ions follow a strain or a field, and directions in which it slides are pinned. That can leave one cell's modulus a fifth too high. The moduli are Voigt's averages, an upper bound. Neighbours are counted within 1.32 times the cation's usual distance to its three nearest anions, and their means are over the cations. The mean bond length averages each kind of bond's median. The formation energy is from the elements' crystals and molecules, whose runs had their own cutoff and k-meshes, with no correction. The electrons' responses are plain r²SCAN's. The spectrum is of independent electrons on a finer mesh, with the empty bands raised by HSE06's shift. Tauc's line is fitted where α is 30,000 to 200,000 per cm, and no gap is given where it ends well below the cells' lowest transitions. The index is at 633 nm, from ε∞ in a finite field, with that spectrum's dispersion.", "check_against_measurements": {"summary": "Against measurements on dense films and bulk glasses of oxides and oxynitrides, this method's mean error, and its root-mean-square error in a change, were: density 1% low and 5% (45 cases); Young's modulus 18% low and 21% (29 cases); index 1% high and 3% (34 cases); dielectric constant κ 3% low and 37% (76 cases); Tauc gap 13% low and 23% (31 cases, and 1 with no value). Over amorphous materials of all sorts, they were 1% high and 2% for 50 bond lengths, and 1% high and 13% for 53 coordination numbers. No formation energy or thermal conductivity was compared.", "properties": {"density": {"bar": "met", "least_change_taken_as_resolved": "12%"}, "Young's modulus": {"bar": "missed, with an error in a change of 21% (23% among films), against a bar of 11% and 64% for predicting no change", "least_change_taken_as_resolved": "26%"}, "refractive index": {"bar": "missed, with an error in a change of 4.1% among films, against a bar of 3.5% and 19% for predicting no change", "least_change_taken_as_resolved": "7%"}, "dielectric constant κ": {"bar": "missed, with an error in a change of 37% (45% among films), against a bar of 15% and 90% for predicting no change", "least_change_taken_as_resolved": "57%"}, "Tauc gap": {"bar": "missed, with an error in a change of 23%, against a bar of 9% and 39% for predicting no change", "least_change_taken_as_resolved": "26%"}, "mean bond length": {"bar": "missed, with an error in a change of 2.7% among films, against a bar of 2% and 22% for predicting no change", "least_change_taken_as_resolved": "4%"}, "mean coordination number": {"bar": "missed, with an error in a change of 13% (15% among films), against a bar of 10% and 69% for predicting no change", "least_change_taken_as_resolved": "17%"}}}, "known_limit": "In the comparison with measurements, five of nine films with much La or Zr had a calculated κ of 1.6 to 1.8 times the measured one, though two of LaLuO₃ had a third too little. So a rise in κ that comes from adding either may not be real.", "density_g_per_cm3": {"mean": 5.274, "standard_error": 0.048, "cells": 6}, "youngs_modulus_gpa": {"mean": 119.368, "standard_error": 5.28, "cells": 6}, "refractive_index": {"mean": 2.071, "standard_error": 0.011, "cells": 4}, "static_dielectric_constant": {"mean": 21.896, "standard_error": 0.275, "cells": 4}, "tauc_gap_ev": {"mean": 5.227, "standard_error": 0.017, "cells": 4}, "mean_coordination": {"mean": 6.431, "standard_error": 0.083, "cells": 6}, "mean_bond_length_angstrom": {"mean": 2.228, "standard_error": 0.003, "cells": 6}, "formation_energy_ev_per_atom": {"mean": -3.762, "standard_error": 0.004, "cells": 6}, "reuss_lower_bound_on_youngs_modulus_gpa": 103.655, "neighbours": {"O": {"Y": {"number": 2.173, "median_distance_angstrom": 2.315}, "Zr": {"number": 1.565, "median_distance_angstrom": 2.108}}, "Y": {"O": {"number": 6.68, "median_distance_angstrom": 2.315}}, "Zr": {"O": {"number": 6.115, "median_distance_angstrom": 2.108}}}, "spectrum": {"note": "Near and below the gap it includes the defect states that so fast a quench leaves.", "photon_energy_ev": [4.2, 4.7, 5.2, 5.7, 6.2, 6.7, 7.2, 7.7, 8.2], "epsilon_2": [0.0, 0.0, 0.029, 0.349, 1.306, 2.789, 4.069, 4.827, 5.146]}, "notes_on_the_results": {"remarks": ["5 of the 6 melts showed Bragg peaks at first, and ended amorphous only when cooled again, faster.", "HSE06's highest filled and lowest empty levels at Γ, which may be a defect's, lie 4.95, 5.14, 5.13, 5.07 eV apart in the cells. It puts the six levels on each side of the gap 1.11 eV further apart, on average, than r²SCAN does.", "Tauc's line is fitted to the cells' mean r²SCAN spectrum of independent electrons, raised by that much, where α is 30,000 to 200,000 cm⁻¹. α first reaches 10,000 cm⁻¹ at 5.40 eV and 100,000 cm⁻¹ at 6.05 eV.", "The cells' own indices are 2.055, 2.079, 2.098, 2.051, and those cells' mean density is 5.290 g/cm³."]}, "run_times": ["melt and quench on the learned potential PET-MAD-S 1.6 (with VASP's single points, to correct its pressure), 6 runs (98 to 103 atoms): 5,870 to 12,470 s each on 4 vCPUs (AMD EPYC).", "r²SCAN+rVV10 relaxation in VASP, 6 runs (98 to 103 atoms): 343 to 1,513 s each on 16 vCPUs (AMD EPYC, Intel Xeon).", "r²SCAN response to a field in VASP, 4 runs (98 to 103 atoms): 2,246 to 3,095 s each on 16 vCPUs (AMD EPYC).", "r²SCAN+rVV10 force constants in VASP, 4 runs (98 to 103 atoms): 531 to 846 s each on 16 vCPUs (AMD EPYC, Intel Xeon).", "r²SCAN+rVV10 elastic constants in VASP, 6 runs (98 to 103 atoms): 692 to 1,309 s each on 16 vCPUs (AMD EPYC, Intel Xeon).", "HSE06 levels in VASP, 4 runs (98 to 103 atoms): 241 to 478 s each on 16 vCPUs (AMD EPYC, Intel Xeon).", "r²SCAN optical spectrum in VASP, 4 runs (98 to 103 atoms): 760 to 1,082 s each on 16 vCPUs (AMD EPYC)."]}